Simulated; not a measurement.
{"formula": "VCuSn4", "space_group": "P4/mcc", "property": "plasma frequency and Fermi velocity", "method": {"name": "r²SCAN", "program": "The DFT code and BoltzTraP2 26.3.1", "known_error": "In our tests on 28 metals, its plasma frequencies missed the measured ones by 13% in the median and were mostly too high, most of all in the magnets Fe and FeSn, at 1.7 and 2.6 times the measured."}, "notes": ["BoltzTraP2 interpolated the bands from 548 irreducible k-points. The sums over the Fermi surface are at 300 K, without spin–orbit coupling. The plasma frequency is Drude's, unscreened. All electrons are taken to have one mean free path λ, which isn't calculated. Correlations that make electrons heavier are left out.", "These are the figures of the magnetic order that is given, and can change much with that order.", "The remaining notes are on the crystal's structure and ground state.", "r²SCAN puts grey tin, the reference for Sn, about 0.1 eV per atom too far below white tin, the metal (against the real difference in Mehl et al., arXiv:2010.07168). So a metal's formation energy can be about 0.1 eV too high for each Sn atom, as our fit to measured intermetallics also finds, with a wide scatter. That changes its energy above the hull only where elemental Sn is a competing phase."], "caution": "The crystal's structure or ground state is in some doubt; see the notes after the results.", "structure": {"cell": {"a": 6.735, "c": 5.432}, "sites": [["V", "2a", 0, 0, 0.25], ["Cu", "2c", 0.5, 0.5, 0.25], ["Sn", "8m", 0.1568, 0.337, 0]], "relaxed_in": "r²SCAN", "starting_structure": "a calculated one from the Alexandria database"}, "values": {"plasma_frequency_eV": 3.4, "rms_fermi_velocity_1e5_m_per_s": 4.08, "resistivity_times_mean_free_path_1e-16_ohm_m2": 21.1, "lowest_plasma_frequency_eV": 3.23, "highest_plasma_frequency_eV": 3.71, "resistivity_times_mean_free_path_along_best_axis_1e-16_ohm_m2": 17.2, "resistivity_times_mean_free_path_along_worst_axis_1e-16_ohm_m2": 23.8}, "ground_state": {"method": "r²SCAN", "program": "dft", "energy_above_hull_meV_per_atom": 115, "magnetic_order": "antiferromagnetic"}, "notes_on_the_results": {"notes": ["The plasma frequency is 3.23 eV in the ab plane and 3.71 along c, with a root mean square of 3.40. On their own k-mesh, these sums have 0.55 states per eV and atom at the Fermi level.", "The resistivity times λ is 23.8 × 10⁻¹⁶ Ω m² in the ab plane and 17.2 along c, with a harmonic mean of 21.1.", "The remaining notes are on the crystal's structure and ground state.", "Only some starts reach its moments, and DFT often gives such a metal moments that the real one lacks, so this one's may not be real."]}, "run_times": {"this_property": ["r²SCAN single point with band energies, 7 runs (12 atoms, 360 k-points, spin-polarised): from 32 s (bands at 42 k-points) to 82 s (bands at 216 k-points) on 16 vCPUs, summing to 6.9 min.", "BoltzTraP2, band interpolation and Boltzmann transport, 4 runs (12 atoms): from 4 s (12 bands, 42 irreducible k-points) to 10 s (14 bands, 548 irreducible k-points) on 4 vCPUs (AMD EPYC), summing to 28 s.", "Together these used 1.9 vCPU-hours."]}}